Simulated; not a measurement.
{"formula": "Ba2MgIr4Ge4", "space_group": "Cmcm", "property": "barrier to an atom's migration", "of": {"atom": "Ba", "mechanism": "vacancy", "path": "the easiest"}, "method": {"name": "r²SCAN in a supercell, on paths from nudged elastic bands in the learned potential PET-MAD", "program": "The DFT code, with UPET 0.3.1 and ASE 3.30 for the paths", "known_error": "For vacancies in eight pure metals in our tests, plain r²SCAN missed measured barriers by 0.12 eV on average."}, "notes": ["The barrier is the least energy, above the lowest form of one isolated vacancy, at which the hops that were found join into an endless path. The energy to make the vacancy, its binding to other defects, and zero-point motion are left out.", "The supercell has 66 atoms and repeats every 11.1 Å, with the crystal's lattice held. The vacancy is neutral, since the crystal is a metal.", "The potential's own figures and the size corrections come from structures that the learned potential PET-MAD relaxed and DFT didn't. The potential was trained on r²SCAN.", "Only hops between Ba's own sites were tried, though in an alloy a path through another element's may be lower.", "Each energy has its own size correction, for the strain between the defect and its periodic copies, which the potential finds in a cell of 264 atoms.", "The search follows a limited number of forms and hops, and can miss a lower path.", "Fixed settings of the search for hops, unless a run says otherwise: BFGS relaxes the defect's forms to 0.015 eV/Å or for 150 steps, whichever comes first. Each hop is first relaxed halfway along, in up to 5 of the roomiest ways past the atoms in between. Only hops that may bear on a barrier, and a few more, get a band, by one of those ways. Another way gets one only if its middle lies below that band's top, so a lower way can be missed. A band starts with 5 to 9 images between its ends, and has springs of 1 eV/Å² and the improved tangent. FIRE moves it to 0.3 eV/Å or for 25 steps, and then, with its top image climbing and looser limits for the others, to 0.04 eV/Å or for 80 steps. A band that passes a resting place is split there. A top image that hasn't settled is then moved on its own, by BFGS. A hop is given up if its ends relax to other places, if over 0.12 eV/Å is left on its top image, or if an atom jumps over 2.2 Å between images. In a larger cell BFGS relaxes each form and saddle to 0.01 eV/Å or for 110 steps, with a saddle kept from moving along its unstable mode, or along its band if none is found. It counts as lost there if its fastest atom's distance to one of its 4 nearest neighbours changes by over 0.3 Å. Any band still running 120 minutes into the search is stopped, and so is any relaxation at 180 minutes.", "Fixed settings of the denser bands in PET-MAD: up to 12 hops that still have no saddle, and may decide the easiest path or the barrier that was asked for, get such bands from two starts, and keep the lower. Those have 7 to 35 images between their ends, whatever number the run has set, and springs of 5 eV/Å². FIRE moves them whole for up to 250 steps, and only then do their top images climb, by BFGS. They are given up 220 minutes into the search, and in this potential the search's other two limits on time are 180 minutes longer than usual.", "Fixed settings of DFT's correction of a hop: it takes up to 10 quasi-Newton steps, which start from the potential's force constants and move no atom over 0.2 Å. They end once the next is predicted to change the energy by under 0.02 eV, or 0.06 after the last that is allowed, and that change is added. A saddle whose first forces reach 0.15 eV/Å (rms) is also tested by a step off it, if any step is left.", "The values leave out spin–orbit coupling."], "values": {"barrier_eV": 0.86, "path_crosses_the_crystal": "along b", "hops_calculated_in_DFT": [{"between": "two Ba sites", "length_Å": 3.71, "direction": "in the ab plane", "saddle_above_the_lowest_form_eV": 0.86}], "neighbours_of_the_moving_atom": {"at_the_limiting_saddle": "4 Ge at 3.15 Å and 4 Ir at 3.25 to 3.33 Å", "nearest_other_atom_there": "Mg at 4.18 Å", "nearest_Ge_there_had_they_not_moved": "2.99 Å", "nearest_Ge_when_it_is_on_its_lattice_site": "8 at 3.42 to 3.60 Å"}, "size_correction_in_the_barrier_eV": -0.03, "by_the_learned_potential_alone": {"barrier_eV": 1.04, "energies_along_the_limiting_hop_without_size_correction_eV": [0.0, 0.27, 0.77, 1.07, 0.78, 0.27, 0.0], "limiting_hop_bows_by_Å": 0.0}}, "structure": {"cell": {"a": 11.129, "b": 7.135, "c": 11.596}, "sites": [["Ba", "8e", 0.2048, 0, 0], ["Mg", "4c", 0, 0.0183, 0.25], ["Ir", "8f", 0, 0.3223, 0.6299], ["Ir", "8g", 0.1274, 0.3676, 0.25], ["Ge", "8f", 0, 0.3345, 0.0772], ["Ge", "8g", 0.1854, 0.7063, 0.25]], "relaxed_in": "r²SCAN", "starting_structure": "a calculated one from the Materials Project"}, "ground_state": {"method": "r²SCAN", "program": "dft", "energy_above_hull_meV_per_atom": 0, "magnetic_order": "none"}, "notes_on_the_results": {"notes": ["On the potential's vacancy and saddle, r²SCAN found forces of 0.08 eV/Å (rms). Relaxing them in r²SCAN moved atoms by up to 0.05 Å. That took 1 step for the vacancy and 1 step for the saddle.", "Of 3 candidate hops, the potential has a finished band for 2. The search dropped 1 of the 3 beforehand, for lying over about 5 eV halfway or for sliding to another resting place. With no correction for the cell's size, it has the limiting hop's top at 1.07 eV. The lowest hop that this calculation left to the potential is one of 4.56 Å along a, with its top at 3.18 eV.", "No barrier is given for all three directions, since the search in the learned potential found no path in all three directions among the hops of up to 6.3 Å that it screened. It dropped 1 of those, for lying over about 5 eV halfway or for sliding to another resting place. Longer hops weren't tried.", "In the supercell the potential has 1.07 eV for the saddle that limits its own easiest path, and on the same structures, with no atom moved, a second potential, PET-OMat, has 1.08 eV."]}, "run_times": {"this_property": ["The learned potential PET-MAD, relaxations and nudged elastic bands for a vacancy's hops, then single points of the smaller cell in PET-OMat (65 atoms, at least 2 paths, minima and saddles relaxed again with 263 atoms): 3.3 min on 16 vCPUs (AMD EPYC).", "The learned potential PET-MAD, finite-difference Hessian to precondition DFT's steps, 2 runs (65 atoms): 38 to 40 s each on 4 vCPUs (Intel Xeon).", "r²SCAN single point, 4 runs (65 atoms, 48 k-points): 95 s to 2.1 min each on 16 vCPUs (AMD EPYC), summing to 7.4 min.", "Together these used 2.9 vCPU-hours."]}}